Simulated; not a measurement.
{"formula": "Tm2Mo2C3", "space_group": "C2/m", "property": "optical response and colour of a metal", "method": {"name": "r²SCAN", "program": "our DFT code", "known_error": "In our tests on 21 metals, its reflectance near 633 nm missed the measured one by 4 percentage points in the median, but by 19 to 28 in copper, TiN and AuAl₂, and in an earlier test by 38 in VN."}, "notes": ["The spectrum is that of independent particles, without local fields or spin–orbit coupling. The free electrons' damping isn't calculated, but taken as 0.1 eV. The transitions between bands are smeared by 0.1 eV, and their lifetimes, which would smooth peaks and dips, are left out.", "A reflectance is a flat surface's at normal incidence, and the colour is that of its mirror reflection in daylight. They and ε are means over polarisations. The film is free-standing and has that mean ε, and the sunlight is AM1.5G. The sphere is far smaller than the wavelength, and a value for a range is a mean over photon energy.", "The 4f electrons of Tm are held in the core, so every transition from or to them is missing.", "The lowest plasmon is taken as the first energy at which ε₁ rises through zero with an ε₂ under 2, or under 5 if that zero is sharp. The strongest peak of energy loss can lie far higher. Over 8 eV ε₁ often grazes zero, so the plasmon can be many eV wide, and another zero could have counted. Its energy hasn't been tested against measurement.", "The remaining notes are on the crystal's structure and ground state.", "Tm is calculated as trivalent, with its 4f electrons held in the core, so their moment and levels are left out. Its PAW file is pslibrary's, regenerated with an added f projector that was set by agreement with VASP."], "caution": "The crystal's structure or ground state is in some doubt; see the notes after the results.", "structure": {"cell": {"a": 11.228, "b": 3.349, "c": 5.617, "beta": 108.56}, "sites": [["Tm", "4i", 0.385, 0, 0.6814], ["Mo", "4i", 0.1488, 0, 0.8706], ["C", "2a", 0, 0, 0], ["C", "4i", 0.2708, 0, 0.2456]], "relaxed_in": "r²SCAN", "starting_structure": "a calculated one from the Materials Project"}, "values": {"unscreened_plasma_energy_of_free_electrons_eV": 2.72, "least_unscreened_plasma_energy_over_polarisations_eV": 2.07, "polarisation_of_plasmon_and_onset": "in the direction in which the crystal conducts best", "lowest_plasmon_eV": 17.8, "interband_onset_eV": null, "reflectance_percent": {"450 nm": 42, "550 nm": 43, "633 nm": 45, "650 nm": 45}, "permittivity_at_633_nm": {"ε1": 4.4, "ε2": 14}, "interband_ε2": {"0.5 eV": 34, "0.75 eV": 33, "1 eV": 25, "1.25 eV": 23, "1.5 eV": 19, "2 eV": 14, "3 eV": 13, "5 eV": 8.6}, "colour_CIELAB": {"L*": 72, "a*": 1, "b*": 1, "C*": 1}, "sunlight_absorbed_by_an_opaque_piece_percent": 51, "daylight_through_a_10_nm_film_percent": 31, "width_of_hyperbolic_range_eV": 0.0, "absorption_of_a_small_sphere_in_water_um2_per_um3": {"400 to 700 nm": 14, "700 to 1350 nm": 6.1}, "mean_interband_ε2_from_800_to_2500_nm": 27}, "ground_state": {"method": "r²SCAN", "program": "our DFT code", "energy_above_hull_meV_per_atom": 38, "magnetic_order_without_4f_moments": "none"}, "notes_on_the_results": {"notes": ["The free electrons' plasma energy is 2.72 eV (3.3 at 34° from c, 2.6 along b and 2.1 at 53° from a). The plasmon is given for light polarised in the direction in which the crystal conducts best. That polarisation's ε₁ first rises through zero at 1.36 eV, but with an ε₂ of 17 that is too damped to count as a plasmon. The lowest zero that is sharp, or has little loss, is the plasmon at 17.80 eV.", "For light polarised in the direction in which the crystal conducts best, the ε₂ of the transitions between bands is already over 1 at 0.3 eV, the lowest energy that is looked at, so no onset is given. A clear window, in which it stays under 1 just above the plasmon, is looked for only where the plasmon lies under 5 eV.", "At 633 nm, by axis, ε is −0.54 + 15i at 44° from c, 5.9 + 15i along b and 7.9 + 12i at 26° from a. Depending on the polarisation, the reflectance runs from 40 to 49%, a contrast of 10 points by the unrounded values.", "The absorption of a small sphere of it in water has no strong, clear peak between 0.5 and 5 eV, but rises to 38 μm² per μm³ by 5 eV. The sphere's plasmon needs ε₁ near −3.5 and a small ε₂.", "From 5.25 eV to 8 eV, the highest that is looked at, ε₁ is negative for one polarisation and positive for another, and that is the widest of several such stretches. But to count as hyperbolic it has to be larger in size than ε₂ in both, and no such range is 0.05 eV wide. Within that stretch it comes nearest at 6.08 eV, where ε is −1.8 + 6.7i along b and 4.4 + 9.7i along c.", "The remaining notes are on the crystal's structure and ground state.", "The crystal lies 38 meV per atom above another structure of this formula, one from the Materials Project in space group C2/m too but with its atoms arranged differently."]}, "run_times": {"this_property": ["Our DFT code, r²SCAN single point with independent-particle optics (7 atoms, 648 k-points, 52 empty bands): 16 min on 4 vCPUs (AMD EPYC)."]}}